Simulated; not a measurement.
{"formula": "Ba2Zn2As3", "space_group": "C2/m", "property": "effective masses", "method": {"name": "r²SCAN+rVV10 without spin–orbit coupling or phonons, as the bare bands' conductivity masses, averaged over each edge's carriers at 300 K", "program": "The DFT code and BoltzTraP2 26.3.1"}, "notes": ["A carrier's mass is the harmonic mean over directions.", "The distance to the next band is the least at one k-point, among the states within 0.1 eV of the edge.", "Coordinates of k are in the reciprocal axes of the conventional cell."], "caution": "Some of these results are doubtful; see the notes after them.", "structure": {"cell": {"a": 16.971, "b": 4.372, "c": 12.284, "beta": 126.45}, "sites": [["Ba", "4i", 0.108, 0, 0.4484], ["Ba", "4i", 0.2336, 0, 0.8371], ["Zn", "4i", 0.0837, 0, 0.1402], ["Zn", "4i", 0.4633, 0, 0.1865], ["As", "4i", 0.1016, 0, 0.9486], ["As", "4i", 0.3586, 0, 0.721], ["As", "4i", 0.4305, 0, 0.3773]], "relaxed_in": "r²SCAN+rVV10", "starting_structure": "a calculated one, made by putting other elements into a structure from the Materials Project or the Crystallography Open Database and relaxing it with the learned potential PET-OMat"}, "values": {"electron_mass_mₑ": 0.43, "electron_masses_by_direction_mₑ": {"along b": 0.23, "at 6° from the normal to the ab plane": 0.51, "at 6° from a": 1.3}, "electron_density_of_states_mass_mₑ": 1.1, "effective_density_of_conduction_states_at_300_K_per_cm3": 3e+19, "conduction_bottom_at": "near k = (0.71, 0, −0.04)", "distance_to_the_next_conduction_band_eV": 0.11, "hole_mass_mₑ": 0.46, "hole_masses_by_direction_mₑ": {"along b": 0.22, "at 10° from the normal to the ab plane": 0.53, "at 10° from a": 9.9}, "hole_density_of_states_mass_mₑ": 1.2, "effective_density_of_valence_states_at_300_K_per_cm3": 3.4e+19, "valence_top_at": "near k = (0.47, 0, 0.2)", "distance_to_the_next_valence_band_eV": 0.51}, "ground_state": {"method": "r²SCAN+rVV10", "program": "dft", "energy_above_hull_meV_per_atom": 22, "magnetic_order": "none"}, "notes_on_the_results": {"notes": ["The gap of these bands, 0.24 eV, is well under HSE06's with spin–orbit coupling, 0.55, so a light band's mass is probably too light.", "The remaining notes are on the crystal's structure and ground state.", "In r²SCAN+rVV10, a gap as narrow as this crystal's is often half the real one, or less."], "on_the_method": {"known_error": "These bands' gap is far from HSE06's, which our tests don't cover, and a light band's mass can then be off by a factor of two or more."}}, "run_times": {"this_property": ["r²SCAN+rVV10 single point with band energies, 7 runs (14 atoms, 81 k-points): from 9 s (bands at 2 k-points) to 29 s (bands at 247 k-points) on 16 vCPUs (AMD EPYC), summing to 2.4 min.", "BoltzTraP2, band interpolation and Boltzmann transport (14 atoms, 3 bands, 658 irreducible k-points): 25 s on 4 vCPUs (Intel Xeon).", "Together these used 40 vCPU-minutes."]}}